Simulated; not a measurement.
{"formula": "Ca8NiCu2", "space_group": "C2/m", "property": "Bader charges", "method": {"name": "r²SCAN+rVV10, with Bader's analysis of the density", "program": "our DFT code", "known_error": "In our tests on over 100 crystals, our DFT code's and VASP's mean charges of an element differed by 0.01 e in the median, and by about 0.3 e at most, in perchlorates, where our DFT code's match a calculation with all the electrons."}, "notes": ["A Bader charge is not an oxidation state: in a salt it's usually smaller, and in an alloy it also counts how the atoms share the space.", "Our own script averages the atoms' charges, and gives any maximum of the density on a bond between two like atoms of a non-metal or metalloid to those atoms.", "Electrons between the atoms, as in an electride, count as an atom's unless the density has a maximum there."], "caution": "Some of these results are doubtful; see the notes after them.", "structure": {"cell": {"a": 13.298, "b": 7.4, "c": 7.441, "beta": 91.09}, "sites": [["Ca", "4i", 0.2007, 0, 0.1146], ["Ca", "4i", 0.2913, 0, 0.6104], ["Ca", "8j", 0.0416, 0.2504, 0.7506], ["Ni", "2a", 0, 0, 0], ["Cu", "4i", 0.0876, 0, 0.4514]], "relaxed_in": "r²SCAN+rVV10", "starting_structure": "a calculated one from the Alexandria database"}, "values": {"mean_charges_e": {"Ca": null, "Ni": -2.76, "Cu": -1.91}, "mean_basin_volumes_Å3": {"Ca": 25.9, "Ni": 54.5, "Cu": 43.2}, "electrons_outside_the_atoms_per_formula_unit": null}, "ground_state": {"method": "r²SCAN+rVV10", "program": "our DFT code", "energy_above_hull_meV_per_atom": 94, "magnetic_order": "none"}, "notes_on_the_results": {"notes": ["The density has maxima away from the nuclei, whose 0.87 electrons per formula unit belong to no atom.", "Some are so faint that a small change of the density could remove them. Ca has +0.93 e with them and about +0.82 without, so its charge is not settled.", "The basins leave out 5% of the cell, where the density is under 0.001 electrons per bohr³ or belongs to no atom."]}, "run_times": {"this_property": ["Our DFT code, r²SCAN+rVV10 single point with Bader charges (11 atoms, 288 k-points): 20 s on 16 vCPUs (AMD EPYC)."]}}